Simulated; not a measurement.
{"material": "amorphous SiO₂/largely crystalline HfO₂ with an oxide layer of 75% Y and 25% Eu", "family": "dipole layers between amorphous silica and largely crystalline hafnia", "design": {"dopant": "Y", "codopant": "Eu", "share": 25}, "added_cations_1e14_per_cm2": {"Eu": 1.81, "Y": 5.44}, "method": "Learned potentials made this structure. NEP89 quenched the two films, and PET-MAD relaxed them, and then, with every mass set to 25 u, melted the middle of the stack at 5000 K, held it at 3200 K for 4.5 ps, cooled it to 1400 K in 9 ps and then to 100 K, and relaxed it. r²SCAN in VASP at 420 eV (PAW, Γ point, dipole correction) then relaxed it for up to 12 steps, towards 0.12 eV/Å. Atoms tagged 0 stayed where the potentials put them, and those tagged 2 moved as one body. A threshold shift is the vacuum step of a blank, which is the same stack with a layer of HfO₂, less this stack's. The learned potential is poor for open 4f shells, so it melted Y in place of Eu, and only the DFT relaxation tells the two apart. There Eu is trivalent, with its 4f electrons held in the core, so their levels are left out of the gap. Our DFT code has no PAW file of Eu, Gd or Yb with 4f in the core, so VASP calculated these cells. The undoped ones are our DFT code's.", "check_against_measurements": "This method missed its check: for six elements, differences between mean shifts were 0.32 V off, where 0.25 was allowed and predicting no change gives 0.44. That supports a large change's direction, and not its size. The other quantities are unchecked. No measured shift was compared for Eu. Measured with Y alone, in other stacks: −0.14 V for 0.1 nm of its oxide, and −0.22 V for 0.7 nm (Zheng et al., IEEE Transactions on Electron Devices, 2022).", "limits": "There is no silicon channel, gate metal or fixed charge, and the layer was put at the interface by hand. The potentials have no explicit long-range electrostatics. PET-MAD's energies favour large dipoles more than r²SCAN's do, so it probably exaggerates differences between layers. The slab's free faces can set its gap. The melt's height is fixed by an assumed volume for each oxide, which the added thickness mostly repeats.", "note": "This is one small glass. Its step scatters from glass to glass by 0.6 to 1.2 V, depending on the layer, so only the mean of many is a prediction. A state's shares are of its weight inside VASP's PAW spheres, and another division would give other shares.", "zero_of_the_shifts": "The blank only adds HfO₂ to HfO₂, which should shift nothing, yet its vacuum step lies 0.26 ± 0.05 V from that of the stack with no layer, for an unknown cause. So the zero of these shifts is unsure by about that much, and those from the blank were mostly more negative than the measured ones.", "threshold_shift_of_all_cells_V": {"mean": -0.601, "standard_error": 0.073, "cells": 128, "mean_from_the_stack_with_no_layer": -0.336}, "r2SCAN": {"vacuum_step_hafnia_less_silica_eV": -1.069, "slab_gap_eV": 3.936, "highest_filled_state_shares": {"O": 0.91, "Si": 0.0, "Hf": 0.05, "Y": 0.03, "Eu": 0.01}, "lowest_empty_state_shares": {"O": 0.15, "Si": 0.0, "Hf": 0.85, "Y": 0.0, "Eu": 0.0}, "threshold_shift_V": 0.185, "largest_force_left_eV_per_angstrom": 0.293, "dopants": {"Eu": {"effective_coordination_number": 5.81, "oxygen_bond_angstrom": 2.338, "share_of_its_oxygens_on_Si": 0.08, "share_of_its_oxygens_on_Hf": 0.75}, "Y": {"effective_coordination_number": 5.06, "oxygen_bond_angstrom": 2.284, "share_of_its_oxygens_on_Si": 0.46, "share_of_its_oxygens_on_Hf": 0.46}}, "Si_O_Si_bridges": 45, "oxygens_on_one_Si": 7, "O_O_bonds": 0}, "structure_from_the_learned_potentials": {"cell_angstrom": [10.5, 10.5, 29.0], "elements": "O Si O O O O Si O O O Si O O Si O O Si Si Si O O Si O O O Si Si O Si O O O Si O O Si Si O O Si O Si O Si O O O O Si Si O O Si O O Si O O Si O O O O O O O Si O O O Si O O O Hf O O O O O Hf O O Hf O O Hf O O O Hf O O O Hf O O O Hf O Hf O O O O O O O O O O O Hf O O Hf Hf Hf O O Hf O O Hf Hf Hf Hf Hf Hf Hf O O O Hf Hf Hf O O O O O O Hf O Y O O Y Eu O Y O O O O Y Y O O O O O Eu Y", "tags": "01001000101100110111010010110011010010011000100000010010000101110110111111221222111211221221211221211122211212222211212222212122211111112111121211111111111111111111", "positions_angstrom": [[7.891, 5.193, 6.324], [7.41, 2.861, 11.212], [6.822, 0.282, 8.054], [1.609, 0.13, 8.004], [1.86, 1.471, 10.252], [0.536, 1.276, 5.882], [8.693, 3.921, 6.988], [8.406, 7.182, 8.025], [4.299, 2.409, 14.241], [0.491, 7.145, 7.917], [9.694, 3.301, 9.603], [7.628, 1.857, 9.92], [2.058, 3.404, 5.374], [9.74, 7.282, 8.964], [0.645, 3.89, 9.952], [6.716, 8.791, 10.149], [4.563, 2.6, 8.262], [0.887, 5.378, 10.551], [3.592, 3.632, 13.387], [9.955, 6.179, 10.166], [5.439, 8.671, 7.757], [0.28, 9.327, 11.183], [3.94, 5.146, 5.235], [1.858, 6.798, 5.644], [3.627, 8.068, 9.689], [4.308, 0.776, 5.934], [5.481, 5.332, 11.338], [10.332, 0.347, 11.519], [6.03, 9.64, 8.907], [7.02, 7.79, 5.851], [4.565, 8.765, 11.942], [3.746, 0.554, 11.754], [7.302, 1.797, 8.32], [10.02, 8.683, 9.813], [4.41, 7.724, 5.489], [0.564, 7.515, 6.321], [6.147, 8.363, 11.658], [9.622, 7.086, 5.693], [4.414, 2.258, 5.185], [3.238, 1.871, 10.988], [6.962, 2.171, 12.565], [1.221, 1.483, 8.806], [6.127, 2.892, 8.36], [3.434, 6.524, 5.971], [4.596, 4.654, 12.552], [3.928, 3.719, 7.308], [5.436, 10.142, 5.576], [4.317, 1.161, 7.525], [8.194, 6.815, 6.445], [3.628, 3.622, 5.719], [8.135, 2.38, 7.036], [10.181, 8.5, 12.474], [0.884, 2.815, 6.303], [3.536, 6.479, 7.581], [10.091, 1.803, 9.06], [1.424, 10.497, 6.382], [8.848, 4.271, 8.549], [2.868, 0.084, 5.646], [5.616, 8.594, 6.14], [9.056, 3.303, 11.159], [0.703, 9.109, 6.064], [6.259, 6.719, 11.801], [2.697, 2.871, 12.171], [4.698, 10.243, 9.697], [10.112, 3.799, 6.215], [4.075, 2.616, 9.823], [3.514, 6.567, 9.214], [1.507, 2.741, 7.819], [4.662, 5.666, 9.973], [6.843, 9.244, 12.821], [3.602, 9.392, 10.708], [2.127, 5.966, 9.775], [1.404, 8.912, 17.491], [2.911, 6.927, 15.999], [10.208, 0.641, 22.286], [8.46, 10.025, 21.999], [5.024, 6.121, 18.111], [6.708, 9.703, 23.81], [8.459, 7.302, 21.806], [8.456, 2.052, 21.799], [1.514, 1.778, 19.636], [9.866, 8.727, 19.17], [6.712, 1.179, 20.082], [4.957, 8.556, 23.388], [10.093, 6.194, 20.129], [9.062, 9.546, 16.306], [1.457, 8.558, 23.391], [1.456, 4.779, 22.001], [4.829, 1.088, 17.749], [4.957, 10.026, 21.996], [8.457, 3.303, 23.385], [8.479, 6.28, 17.925], [8.458, 4.777, 21.999], [1.519, 5.734, 18.207], [8.385, 7.489, 19.664], [3.208, 2.01, 23.755], [3.212, 7.262, 23.764], [8.603, 0.936, 18.017], [6.707, 5.89, 22.29], [3.212, 0.704, 20.188], [3.446, 4.81, 18.581], [8.206, 3.817, 18.968], [4.955, 4.778, 22.0], [6.704, 7.262, 23.758], [6.706, 2.011, 23.753], [3.326, 6.162, 20.171], [9.481, 1.48, 14.043], [4.954, 7.303, 21.804], [2.908, 3.908, 16.868], [4.955, 2.052, 21.799], [10.204, 2.009, 23.758], [1.457, 10.027, 21.998], [3.207, 0.641, 22.284], [1.454, 7.305, 21.809], [7.241, 4.441, 16.283], [8.626, 1.982, 19.658], [8.459, 8.555, 23.39], [1.699, 5.391, 15.83], [3.206, 9.704, 23.811], [1.454, 2.054, 21.801], [4.956, 3.303, 23.385], [10.209, 9.702, 23.814], [10.205, 7.26, 23.767], [10.096, 4.844, 18.587], [10.207, 5.893, 22.293], [6.739, 4.947, 18.151], [1.456, 3.305, 23.387], [6.709, 0.64, 22.283], [3.206, 5.893, 22.292], [3.412, 8.68, 16.707], [6.766, 6.098, 20.108], [10.289, 4.563, 16.626], [5.368, 8.718, 16.698], [8.801, 5.726, 15.622], [5.068, 7.482, 19.62], [4.831, 1.873, 19.606], [6.706, 4.451, 23.813], [3.016, 3.162, 19.61], [3.557, 8.468, 18.826], [1.36, 1.152, 17.715], [0.211, 6.257, 14.815], [10.206, 4.45, 23.815], [10.288, 10.092, 17.726], [3.205, 4.451, 23.815], [0.155, 2.165, 12.46], [2.474, 4.336, 14.289], [10.268, 0.733, 20.142], [9.681, 6.394, 12.871], [7.726, 2.629, 14.608], [8.713, 4.552, 13.998], [5.044, 0.167, 13.727], [0.05, 3.191, 19.534], [3.484, 10.284, 15.347], [6.626, 4.244, 10.935], [0.876, 5.276, 12.122], [6.726, 10.217, 17.233], [3.245, 1.752, 16.379], [6.757, 8.627, 19.253], [6.775, 0.558, 15.1], [5.326, 3.664, 18.79], [1.939, 9.301, 11.017], [8.36, 7.328, 14.516], [1.501, 7.64, 19.416], [8.644, 9.554, 14.157]]}, "structure_after_r2SCAN": {"cell_angstrom": [10.5, 10.5, 29.0], "elements": "O Si O O O O Si O O O Si O O Si O O Si Si Si O O Si O O O Si Si O Si O O O Si O O Si Si O O Si O Si O Si O O O O Si Si O O Si O O Si O O Si O O O O O O O Si O O O Si O O O Hf O O O O O Hf O O Hf O O Hf O O O Hf O O O Hf O O O Hf O Hf O O O O O O O O O O O Hf O O Hf Hf Hf O O Hf O O Hf Hf Hf Hf Hf Hf Hf O O O Hf Hf Hf O O O O O O Hf O Y O O Y Eu O Y O O O O Y Y O O O O O Eu Y", "tags": "01001000101100110111010010110011010010011000100000010010000101110110111111221222111211221221211221211122211212222211212222212122211111112111121211111111111111111111", "positions_angstrom": [[7.891, 5.193, 6.324], [7.517, 2.853, 11.201], [6.822, 0.282, 8.054], [1.609, 0.13, 8.004], [1.89, 1.507, 10.241], [0.536, 1.276, 5.882], [8.693, 3.921, 6.988], [8.406, 7.182, 8.025], [4.567, 2.509, 14.066], [0.491, 7.145, 7.917], [9.708, 3.276, 9.559], [7.68, 1.858, 9.901], [2.058, 3.404, 5.374], [9.74, 7.282, 8.964], [0.669, 3.894, 9.788], [6.785, 8.804, 10.088], [4.563, 2.6, 8.262], [0.959, 5.319, 10.47], [3.776, 3.682, 13.246], [10.034, 6.192, 10.167], [5.439, 8.671, 7.757], [0.356, 9.401, 11.105], [3.94, 5.146, 5.235], [1.858, 6.798, 5.644], [3.724, 8.028, 9.752], [4.308, 0.776, 5.934], [5.631, 5.352, 11.214], [10.386, 0.402, 11.477], [6.03, 9.64, 8.907], [7.02, 7.79, 5.851], [4.718, 8.801, 11.93], [3.809, 0.53, 11.726], [7.302, 1.797, 8.32], [10.039, 8.703, 9.778], [4.41, 7.724, 5.489], [0.564, 7.515, 6.321], [6.281, 8.362, 11.606], [9.622, 7.086, 5.693], [4.414, 2.258, 5.185], [3.297, 1.836, 10.955], [7.087, 2.149, 12.552], [1.221, 1.483, 8.806], [6.127, 2.892, 8.36], [3.434, 6.524, 5.971], [4.717, 4.719, 12.405], [3.928, 3.719, 7.308], [5.436, 10.142, 5.576], [4.317, 1.161, 7.525], [8.194, 6.815, 6.445], [3.628, 3.622, 5.719], [8.135, 2.38, 7.036], [10.355, 8.532, 12.393], [0.884, 2.815, 6.303], [3.536, 6.479, 7.581], [10.095, 1.776, 9.024], [1.424, 10.497, 6.382], [8.848, 4.271, 8.549], [2.868, 0.084, 5.646], [5.616, 8.594, 6.14], [9.146, 3.291, 11.128], [0.703, 9.109, 6.064], [6.401, 6.724, 11.697], [2.828, 2.87, 12.12], [4.715, 10.249, 9.676], [10.112, 3.799, 6.215], [4.116, 2.619, 9.818], [3.602, 6.554, 9.202], [1.507, 2.741, 7.819], [4.811, 5.651, 9.846], [7.063, 9.245, 12.702], [3.679, 9.393, 10.727], [2.236, 5.93, 9.79], [1.87, 9.096, 17.145], [3.309, 7.032, 15.7], [10.738, 0.774, 21.904], [8.99, 10.157, 21.618], [5.525, 6.233, 17.773], [7.238, 9.835, 23.429], [8.989, 7.434, 21.425], [8.985, 2.184, 21.418], [2.015, 1.879, 19.291], [10.322, 8.86, 18.823], [7.232, 1.267, 19.704], [5.487, 8.688, 23.006], [10.587, 6.324, 19.784], [9.45, 9.568, 16.087], [1.986, 8.69, 23.01], [1.986, 4.911, 21.62], [5.336, 1.226, 17.429], [5.487, 10.158, 21.615], [8.986, 3.435, 23.004], [8.96, 6.376, 17.625], [8.988, 4.909, 21.618], [1.979, 5.806, 17.88], [8.886, 7.611, 19.32], [3.738, 2.143, 23.374], [3.742, 7.394, 23.382], [9.112, 1.155, 17.594], [7.237, 6.023, 21.909], [3.721, 0.819, 19.826], [3.956, 4.916, 18.228], [8.699, 3.944, 18.731], [5.485, 4.91, 21.619], [7.234, 7.395, 23.377], [7.236, 2.143, 23.372], [3.848, 6.282, 19.805], [9.859, 1.564, 14.011], [5.483, 7.435, 21.422], [3.413, 4.064, 16.54], [5.485, 2.184, 21.418], [10.733, 2.142, 23.377], [1.986, 10.159, 21.617], [3.736, 0.774, 21.903], [1.984, 7.437, 21.428], [7.652, 4.495, 16.11], [9.138, 2.089, 19.296], [8.988, 8.687, 23.008], [2.04, 5.533, 15.623], [3.736, 9.836, 23.43], [1.983, 2.186, 21.42], [5.486, 3.435, 23.004], [10.739, 9.834, 23.433], [10.734, 7.392, 23.386], [10.565, 4.926, 18.309], [10.736, 6.025, 21.912], [7.211, 5.058, 17.942], [1.985, 3.437, 23.006], [7.239, 0.772, 21.902], [3.736, 6.025, 21.911], [3.854, 8.785, 16.364], [7.266, 6.238, 19.773], [10.696, 4.603, 16.374], [5.801, 8.824, 16.356], [9.182, 5.809, 15.441], [5.546, 7.6, 19.255], [5.335, 1.982, 19.262], [7.236, 4.583, 23.432], [3.507, 3.241, 19.197], [4.059, 8.603, 18.475], [1.806, 1.292, 17.386], [0.534, 6.389, 14.633], [10.736, 4.582, 23.434], [10.734, 10.223, 17.396], [3.735, 4.583, 23.434], [0.375, 2.319, 12.387], [2.646, 4.387, 14.108], [10.768, 0.826, 19.761], [9.871, 6.427, 12.714], [8.079, 2.685, 14.621], [9.043, 4.605, 13.827], [5.433, 0.278, 13.542], [0.547, 3.276, 19.21], [3.873, 10.41, 15.096], [6.763, 4.24, 10.878], [0.933, 5.066, 12.026], [7.177, 10.269, 17.003], [3.648, 1.87, 16.134], [7.25, 8.718, 18.896], [7.176, 0.567, 14.903], [5.812, 3.796, 18.536], [2.011, 9.349, 10.933], [8.629, 7.356, 14.35], [1.98, 7.778, 19.072], [8.934, 9.612, 13.963]]}, "run_times": ["melt and quench of 2 cells with the learned potential PET-MAD, 64 runs (164 atoms): 2,312 to 5,777 s each on 4 vCPUs (AMD EPYC, Intel Xeon).", "r²SCAN relaxation in VASP, 128 runs (164 atoms): 1,114 to 4,416 s each on 16 vCPUs (AMD EPYC, Intel Xeon).", "HSE06 single point in VASP, 4 runs (164 atoms): 1,417 to 2,151 s each on 16 vCPUs (AMD EPYC)."]}